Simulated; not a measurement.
{"formula": "Ni2RuSe4", "space_group": "P-1", "property": "optical response and colour of a metal", "method": {"name": "r²SCAN", "program": "dft", "known_error": "In our tests on 21 metals, its reflectance near 633 nm missed the measured one by 4 percentage points in the median, but by 19 to 28 in copper, TiN and AuAl₂, and in an earlier test by 38 in VN."}, "notes": ["The spectrum is that of independent particles, without local fields or spin–orbit coupling. The free electrons' damping isn't calculated, but taken as 0.1 eV. The transitions between bands are smeared by 0.1 eV, and their lifetimes, which would smooth peaks and dips, are left out.", "A reflectance is a flat surface's at normal incidence, and the colour is that of its mirror reflection in daylight. They and ε are means over polarisations. The film is free-standing and has that mean ε, and the sunlight is AM1.5G. The sphere is far smaller than the wavelength, and a value for a range is a mean over photon energy.", "The lowest plasmon is taken as the first energy at which ε₁ rises through zero with an ε₂ under 2, or under 5 if that zero is sharp. The strongest peak of energy loss can lie far higher. Over 8 eV ε₁ often grazes zero, so the plasmon can be many eV wide, and another zero could have counted. Its energy hasn't been tested against measurement."], "values": {"unscreened_plasma_energy_of_free_electrons_eV": 2.64, "least_unscreened_plasma_energy_over_polarisations_eV": 2.31, "polarisation_of_plasmon_and_onset": "in the direction in which the crystal conducts best", "lowest_plasmon_eV": 21.25, "interband_onset_eV": null, "reflectance_percent": {"450 nm": 45, "550 nm": 48, "633 nm": 52, "650 nm": 52}, "permittivity_at_633_nm": {"ε1": 0.73, "ε2": 20}, "interband_ε2": {"0.5 eV": 45, "0.75 eV": 35, "1 eV": 30, "1.25 eV": 27, "1.5 eV": 23, "2 eV": 19, "3 eV": 12, "5 eV": 5.9}, "colour_CIELAB": {"L*": 75, "a*": 1, "b*": 4, "C*": 4}, "sunlight_absorbed_by_an_opaque_piece_percent": 47, "daylight_through_a_10_nm_film_percent": 28, "width_of_hyperbolic_range_eV": 0.0, "absorption_of_a_small_sphere_in_water_um2_per_um3": {"400 to 700 nm": 17, "700 to 1350 nm": 5.5}, "mean_interband_ε2_from_800_to_2500_nm": 31}, "structure": {"cell": {"a": 3.865, "b": 5.971, "c": 6.055, "alpha": 63.09, "beta": 86.67, "gamma": 76.46}, "sites": [["Ni", "2i", 0.3499, 0.4606, 0.305], ["Ru", "1a", 0, 0, 0], ["Se", "2i", 0.0922, 0.7516, 0.4621], ["Se", "2i", 0.4101, 0.249, 0.0426]], "relaxed_in": "r²SCAN", "starting_structure": "a calculated one from the Alexandria database"}, "ground_state": {"method": "r²SCAN", "program": "dft", "energy_above_hull_meV_per_atom": 74, "magnetic_order": "none"}, "notes_on_the_results": {"notes": ["The free electrons' plasma energy is 2.64 eV (3.0 at 36° from b, 2.6 at 43° from c and 2.3 at 45° from a). The plasmon is given for light polarised in the direction in which the crystal conducts best. That polarisation's ε₁ first rises through zero at 0.43 eV, but with an ε₂ of 50 that is too damped to count as a plasmon. The lowest zero that is sharp, or has little loss, is the plasmon at 21.25 eV.", "For light polarised in the direction in which the crystal conducts best, the ε₂ of the transitions between bands is already over 1 at 0.3 eV, the lowest energy that is looked at, so no onset is given. A clear window, in which it stays under 1 just above the plasmon, is looked for only where the plasmon lies under 5 eV.", "At 633 nm, by axis, ε is −2.4 + 23i at 16° from b, 1.3 + 18i at 37° from c and 3.3 + 18i at 33° from a. Depending on the polarisation, the reflectance runs from 47 to 58%, a contrast of 11 points.", "The absorption of a small sphere of it in water has no strong, clear peak between 0.5 and 5 eV, but rises to 65 μm² per μm³ by 5 eV. The sphere's plasmon needs ε₁ near −3.5 and a small ε₂.", "From 1.88 eV to 7.55 eV, ε₁ is negative for one polarisation and positive for another, and that is the widest of several such stretches. But to count as hyperbolic it has to be larger in size than ε₂ in both, and no such range is 0.05 eV wide. Within that stretch it comes nearest at 5.15 eV, where ε is −1.7 + 6.1i at 14° from b and 1.3 + 4.9i at 17° from c."]}, "run_times": {"this_property": ["r²SCAN single point with independent-particle optics (7 atoms, 539 k-points, 111 bands, k·p interpolation between the k-points): 59 s on 16 vCPUs (AMD EPYC)."]}}